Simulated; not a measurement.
{"formula": "LiF", "space_group": "Fm-3m", "property": "relaxed structure and ground state", "method": {"name": "LAK", "program": "VASP 6.6.1", "in_general": "The crystal is relaxed with density functional theory in VASP, a plane-wave PAW code, using LAK, a meta-GGA functional, with spin. DFT starts from a learned potential's guess (PET-MAD or PET-OMat) where that lies near the starting structure, and from the starting structure too where the guess goes far. A few collinear magnetic orders are tried wherever a moment survives, and the relaxation keeps the starting symmetry unless such an order lowers it. All this is at 0 K, for perfectly ordered crystals, without zero-point energy, spin–orbit coupling, a Hubbard U or long-range dispersion forces. VASP gives the energies, forces and stresses, and our own optimiser moves the atoms and the cell, with the stress corrected for the finite cutoff."}, "structure": {"cell": {"a": 3.995}, "sites": [["Li", "4a", 0, 0, 0], ["F", "4b", 0.5, 0.5, 0.5]], "relaxed_in": "LAK", "starting_structure": "a measured one from the Crystallography Open Database", "before_relaxation": {"space_group": "Fm-3m", "cell": {"a": 4.028}, "sites": [["Li", "4a", 0, 0, 0], ["F", "4b", 0.5, 0.5, 0.5]]}}, "values": {"volume_Å3_per_atom": 7.97, "density_g_per_cm3": 2.7, "formation_energy_eV_per_atom": -3.246, "band_gap_eV": 10.25, "least_direct_gap_eV": 10.25, "magnetic_order": "none"}, "measured": ["Measured at an unlisted temperature: a = 4.028 Å (Ott, Zeitschrift für Kristallographie, 1926; COD 1010990). Cells that old were often given in kX units, and so may be 0.2% too short. The relaxed volume is 2.4% smaller."], "notes_on_the_results": {"notes": ["Relaxed LiF: space group Fm-3m, 2 atoms in the primitive cell, 7.97 Å³ per atom, 2.70 g/cm³", "Neighbours: Li has 6 F at 2.00 Å [LiF₆ octahedron]. F has 6 Li at 2.00 Å. The shortest Li–Li distance is 2.83 Å.", "Formation energy: −3.246 eV per atom, from bcc Li (space group Im-3m) and F₂ molecules.", "Magnetism: no moments survive from a start with parallel spins.", "Band gap (LAK): 10.25 eV, direct, at Γ."]}, "run_times": {"this_calculation": ["VASP, LAK single point, 2 runs (2 atoms): 14 s (11×11×11 k-mesh) and 21 s (7×7×7 k-mesh, spin-polarised, light settings) on 4 vCPUs (AMD EPYC).", "The learned potential PET-OMat, finite-difference Hessian to precondition DFT's relaxation (2 atoms): 8 s on 4 vCPUs (Intel Xeon).", "VASP, LAK relaxation (2 atoms, 7×7×7 k-mesh, 3 steps): 36 s on 4 vCPUs (AMD EPYC).", "VASP, LAK single point with band energies (2 atoms, 8×8×8 k-mesh, bands at 141 k-points): 34 s on 4 vCPUs (AMD EPYC).", "Together these used 7.5 vCPU-minutes."]}}